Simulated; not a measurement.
{"formula": "Ag3BiSe4", "space_group": "C2/m", "property": "shifts of the vibrations at Γ with pressure", "method": {"name": "harmonic modes at Γ, from force constants by perturbation theory in r²SCAN, in cells with 2% less and more volume, with the shape and atoms relaxed", "program": "The DFT code, with our own scripts for the modes and their slopes", "known_error": "In our only test on a metal, Sb, the slope was nearly twice the measured one, while in 14 insulators without moments, half of 62 measured slopes, all under 10 cm⁻¹ per GPa, were met within 0.4."}, "notes": ["A Grüneisen parameter is −d ln ν/d ln V, and a slope is that times the frequency over the bulk modulus, both at zero pressure and 0 K.", "Under 50 cm⁻¹ neither a Grüneisen parameter nor a slope counts as a value, since a small error in the forces can change them much.", "In our tests, two codes' Grüneisen parameters differed by up to 0.15 for lines above 170 cm⁻¹, and mostly by up to 0.4 for those from 90 to 150, and none under 90 was compared. For a line near 90 cm⁻¹ that pressure softens fast, they were −5.9 and −4.4.", "In our tests on 20 non-magnetic metals in r²SCAN, 1.5 times the k-points along each axis changed the highest line's Grüneisen parameter by 3% or less in 18, and by 10 and 14% in the other two.", "The cell's angles change too, so the axes' changes needn't add up to the volume's.", "The k-points can move a metal's low modes far: in our tests a denser mesh raised one by half in one metal, and made a large imaginary one real in another.", "Wavevectors q are in the reciprocal axes of the conventional cell.", "The vibrations are calculated without spin–orbit coupling, which can shift them with such heavy atoms."], "caution": "Some of these results are doubtful; see the notes after them.", "structure": {"cell": {"a": 11.032, "b": 8.069, "c": 4.183, "beta": 90.65}, "sites": [["Ag", "2a", 0, 0, 0], ["Ag", "4f", 0.25, 0.25, 0.5], ["Bi", "2b", 0, 0.5, 0], ["Se", "4h", 0, 0.2435, 0.5], ["Se", "4i", 0.24, 0, 0.8864]], "relaxed_in": "r²SCAN", "starting_structure": "a calculated one from the Alexandria database"}, "values": {"highest_mode_slope_cm-1_per_GPa": -0.5, "highest_mode_gruneisen_parameter": -0.12, "least_gruneisen_parameter_of_modes_from_50_cm-1": -1.4, "modes": [{"frequency_cm-1": 18, "symmetry": "Bg", "allowed_in": "Raman", "gruneisen_parameter": null, "slope_cm-1_per_GPa": null, "kinetic_energy_and_motion": "Se 100%; stretches Ag–Se"}, {"frequency_cm-1": 41, "symmetry": "Au", "allowed_in": "infrared", "gruneisen_parameter": null, "slope_cm-1_per_GPa": null, "kinetic_energy_and_motion": "Ag 73%, Bi 15%"}, {"frequency_cm-1": 43, "symmetry": "Bu", "allowed_in": "infrared", "gruneisen_parameter": null, "slope_cm-1_per_GPa": null, "kinetic_energy_and_motion": "Ag 45%, Se 28%, Bi 28%"}, {"frequency_cm-1": 51, "symmetry": "Au", "allowed_in": "infrared", "gruneisen_parameter": 1.0, "slope_cm-1_per_GPa": 1.1, "kinetic_energy_and_motion": "Ag 66%, Se 30%"}, {"frequency_cm-1": 60, "symmetry": "Bu", "allowed_in": "infrared", "gruneisen_parameter": 1.3, "slope_cm-1_per_GPa": 1.5, "kinetic_energy_and_motion": "Ag 54%, Bi 31%, Se 16%"}, {"frequency_cm-1": 63, "symmetry": "Bu", "allowed_in": "infrared", "gruneisen_parameter": 2.4, "slope_cm-1_per_GPa": 3.0, "kinetic_energy_and_motion": "Ag 68%, Bi 26%"}, {"frequency_cm-1": 78, "symmetry": "Bu", "allowed_in": "infrared", "gruneisen_parameter": 0.9, "slope_cm-1_per_GPa": 1.5, "kinetic_energy_and_motion": "Ag 52%, Bi 28%, Se 20%"}, {"frequency_cm-1": 81, "symmetry": "Au", "allowed_in": "infrared", "gruneisen_parameter": 4.5, "slope_cm-1_per_GPa": 7.3, "kinetic_energy_and_motion": "Ag 70%, Bi 18%; stretches Ag–Se"}, {"frequency_cm-1": 91, "symmetry": "Bu", "allowed_in": "infrared", "gruneisen_parameter": 7.1, "slope_cm-1_per_GPa": 13.0, "kinetic_energy_and_motion": "Se 73%, Ag 25%; stretches Ag–Se"}, {"frequency_cm-1": 100, "symmetry": "Au", "allowed_in": "infrared", "gruneisen_parameter": 1.4, "slope_cm-1_per_GPa": 2.8, "kinetic_energy_and_motion": "Ag 69%, Se 26%"}, {"frequency_cm-1": 104, "symmetry": "Ag", "allowed_in": "Raman", "gruneisen_parameter": -1.4, "slope_cm-1_per_GPa": -3.0, "kinetic_energy_and_motion": "Se 100%"}, {"frequency_cm-1": 112, "symmetry": "Bu", "allowed_in": "infrared", "gruneisen_parameter": 1.1, "slope_cm-1_per_GPa": 2.5, "kinetic_energy_and_motion": "Ag 49%, Bi 33%, Se 18%"}, {"frequency_cm-1": 125, "symmetry": "Bg", "allowed_in": "Raman", "gruneisen_parameter": 1.8, "slope_cm-1_per_GPa": 4.5, "kinetic_energy_and_motion": "Se 100%"}, {"frequency_cm-1": 137, "symmetry": "Au", "allowed_in": "infrared", "gruneisen_parameter": 1.4, "slope_cm-1_per_GPa": 3.9, "kinetic_energy_and_motion": "Se 38%, Bi 33%, Ag 29%"}, {"frequency_cm-1": 139, "symmetry": "Ag", "allowed_in": "Raman", "gruneisen_parameter": 1.5, "slope_cm-1_per_GPa": 4.1, "kinetic_energy_and_motion": "Se 100%"}, {"frequency_cm-1": 142, "symmetry": "Bu", "allowed_in": "infrared", "gruneisen_parameter": 0.7, "slope_cm-1_per_GPa": 2.0, "kinetic_energy_and_motion": "Se 54%, Ag 45%; stretches Ag–Se"}, {"frequency_cm-1": 147, "symmetry": "Bg", "allowed_in": "Raman", "gruneisen_parameter": 0.3, "slope_cm-1_per_GPa": 0.8, "kinetic_energy_and_motion": "Se 100%"}, {"frequency_cm-1": 162, "symmetry": "Bu", "allowed_in": "infrared", "gruneisen_parameter": 1.1, "slope_cm-1_per_GPa": 3.7, "kinetic_energy_and_motion": "Se 71%, Ag 28%; stretches Ag–Se"}, {"frequency_cm-1": 167, "symmetry": "Ag", "allowed_in": "Raman", "gruneisen_parameter": 1.1, "slope_cm-1_per_GPa": 3.8, "kinetic_energy_and_motion": "Se 100%"}, {"frequency_cm-1": 185, "symmetry": "Bu", "allowed_in": "infrared", "gruneisen_parameter": 0.33, "slope_cm-1_per_GPa": 1.2, "kinetic_energy_and_motion": "Ag 58%, Se 40%; stretches Ag–Se"}, {"frequency_cm-1": 192, "symmetry": "Au", "allowed_in": "infrared", "gruneisen_parameter": -0.12, "slope_cm-1_per_GPa": -0.5, "kinetic_energy_and_motion": "Ag 55%, Se 45%; stretches Ag–Se"}], "bulk_modulus_GPa": 50, "percent_change_of_axes_for_1_percent_of_volume": {"a": 0.05, "b": 0.45, "c": 0.5}}, "ground_state": {"method": "r²SCAN", "program": "dft", "energy_above_hull_meV_per_atom": 28, "magnetic_order": "none"}, "notes_on_the_results": {"notes": ["If it's really a metal, free electrons largely hide the infrared lines.", "The lowest frequency is too near zero to tell whether the crystal would distort, since for such a vibration a real one under 20 cm⁻¹ can't be told from an imaginary one.", "Its harmonic spectrum, by frozen waves, leaves it unsettled whether any mode is imaginary. The lowest came out at 19i cm⁻¹ at q = (0, 0, 1/6)."]}, "run_times": {"this_property": ["r²SCAN relaxation in a fixed cell, 9 runs (8 atoms, 480 k-points): from 13 s (3 steps) to 32 s (4 steps) on 16 vCPUs, summing to 3.0 min.", "r²SCAN DFPT Γ-point phonons with their ground state, 3 runs (8 atoms, 480 k-points): 13 to 42 min each on 16 vCPUs, summing to 73 min.", "Together these used 20 vCPU-hours."]}}